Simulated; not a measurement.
{"material": "amorphous SiO₂/largely crystalline HfO₂ with an oxide layer of 50% B and 50% P", "family": "dipole layers between amorphous silica and largely crystalline hafnia", "design": {"dopant": "P", "codopant": "B", "share": 50}, "added_cations_1e14_per_cm2": {"B": 3.63, "P": 3.63}, "method": "Learned potentials made this structure. NEP89 quenched the two films, and PET-MAD relaxed them, and then, with every mass set to 25 u, melted the middle of the stack at 5000 K, held it at 3200 K for 4.5 ps, cooled it to 1400 K in 9 ps and then to 100 K, and relaxed it. r²SCAN at 500 eV (PAW, Γ point, dipole correction) then relaxed it for up to 12 steps, towards 0.12 eV/Å. Atoms tagged 0 stayed where the potentials put them, and those tagged 2 moved as one body. The undoped stacks' and crystalline oxides' values were calculated beforehand in the DFT code, with the same PAW files. A threshold shift is the vacuum step of a blank, which is the same stack with a layer of HfO₂, less this stack's. In trials with P alone, no chain of bonds joined the silica to the hafnia in 3 of 16 cells. The shift of such a cell is that of two separate faces with the oxide between them, and not of a bonded gate stack.", "check_against_measurements": "This method missed its check: for six elements, differences between mean shifts were 0.32 V off, where 0.25 was allowed and predicting no change gives 0.44. That supports a large change's direction, and not its size. The other quantities are unchecked. No measured shift was compared for B. No measured shift was compared for P.", "limits": "There is no silicon channel, gate metal or fixed charge, and the layer was put at the interface by hand. The potentials have no explicit long-range electrostatics. PET-MAD's energies favour large dipoles more than r²SCAN's do, so it probably exaggerates differences between layers. The slab's free faces can set its gap. The melt's height is fixed by an assumed volume for each oxide, which the added thickness mostly repeats.", "note": "This is one small glass. Its step scatters from glass to glass by 0.6 to 1.2 V, depending on the layer, so only the mean of many is a prediction. A state's shares are as the DFT code divides it among the atoms, and another division would give other shares.", "zero_of_the_shifts": "The blank only adds HfO₂ to HfO₂, which should shift nothing, yet its vacuum step lies 0.26 ± 0.05 V from that of the stack with no layer, for an unknown cause. So the zero of these shifts is unsure by about that much, and those from the blank were mostly more negative than the measured ones.", "threshold_shift_of_all_cells_V": {"mean": -0.343, "standard_error": 0.113, "cells": 126, "mean_from_the_stack_with_no_layer": -0.078}, "r2SCAN": {"vacuum_step_hafnia_less_silica_eV": -1.659, "slab_gap_eV": 3.877, "highest_filled_state_shares": {"Si": 0.0, "O": 0.94, "Hf": 0.06, "P": 0.0, "B": 0.0}, "lowest_empty_state_shares": {"Si": 0.0, "O": 0.46, "Hf": 0.54, "P": 0.0, "B": 0.0}, "threshold_shift_V": 0.151, "largest_force_left_eV_per_angstrom": 0.102, "dopants": {"B": {"effective_coordination_number": 2.99, "oxygen_bond_angstrom": 1.371, "share_of_its_oxygens_on_Si": 0.42, "share_of_its_oxygens_on_Hf": 0.58}, "P": {"effective_coordination_number": 3.97, "oxygen_bond_angstrom": 1.539, "share_of_its_oxygens_on_Si": 0.31, "share_of_its_oxygens_on_Hf": 0.69}}, "Si_O_Si_bridges": 41, "oxygens_on_one_Si": 14, "O_O_bonds": 0}, "structure_from_the_learned_potentials": {"cell_angstrom": [10.5, 10.5, 30.0], "elements": "Si O O O O O O Si O Si O O Si O Si Si O O O O O O O Si O Si Si Si O Si O O Si O Si O O O Si Si O O O O O O Si Si O O O O O O Si Si O O O O O Si Si O O O O Si O Si O Si O Hf Hf O Hf Hf Hf O O Hf Hf O O Hf Hf O Hf O O O O O O O Hf O Hf Hf O O O Hf O O O O O O Hf O O Hf O O O Hf O O O Hf O O O Hf O Hf O O O O O O O Hf Hf O Hf Hf O O O O O O O O P B O P O B P O O O O O O O O O O B B P", "tags": "000101010101000101100110101010011100000101101001111000110010110010111110122221212221221211212122211112212211221111111222222112211121212112212111111111111111111111111111", "positions_angstrom": [[4.192, 7.309, 6.567], [10.113, 2.678, 7.243], [5.676, 0.878, 5.445], [4.891, 4.437, 12.223], [7.445, 2.252, 6.95], [4.308, 8.599, 12.937], [2.158, 2.069, 6.721], [4.205, 9.536, 11.646], [2.629, 6.923, 6.339], [2.094, 1.186, 12.526], [1.363, 6.406, 8.667], [2.624, 5.542, 10.961], [7.486, 5.762, 8.901], [6.693, 7.176, 8.788], [5.198, 10.013, 6.264], [8.705, 0.222, 10.116], [8.448, 8.192, 6.7], [7.848, 5.362, 10.421], [9.107, 7.623, 11.203], [10.499, 6.681, 6.3], [5.989, 3.708, 5.577], [3.87, 3.331, 10.18], [1.202, 7.838, 10.771], [3.377, 1.341, 7.517], [10.154, 10.037, 18.177], [1.363, 6.176, 7.039], [10.199, 1.11, 14.512], [5.959, 2.256, 6.327], [2.75, 10.317, 11.92], [1.162, 3.162, 7.403], [6.44, 9.789, 7.285], [8.742, 5.567, 12.835], [1.336, 6.279, 10.281], [10.079, 10.051, 10.825], [8.837, 1.728, 7.547], [5.156, 6.067, 6.207], [8.263, 9.516, 9.103], [6.666, 4.734, 7.947], [5.213, 7.354, 9.405], [2.967, 5.952, 14.945], [4.788, 8.552, 5.66], [6.41, 2.201, 12.83], [4.979, 5.863, 10.039], [4.737, 2.256, 7.427], [5.188, 0.317, 11.512], [1.644, 3.34, 8.958], [6.424, 5.077, 6.353], [6.513, 0.62, 12.408], [7.786, 0.525, 11.392], [2.92, 2.148, 13.551], [4.353, 6.685, 14.801], [8.926, 6.031, 8.218], [8.643, 1.626, 9.155], [3.774, 10.405, 6.933], [5.782, 3.599, 13.33], [9.065, 5.992, 11.322], [4.245, 7.67, 8.164], [7.83, 5.786, 5.852], [4.715, 8.529, 10.43], [1.404, 4.589, 6.716], [2.654, 5.764, 16.582], [10.41, 8.57, 11.434], [8.938, 6.659, 6.707], [8.978, 0.225, 6.935], [0.71, 0.862, 13.314], [2.813, 1.052, 9.014], [0.021, 5.478, 10.824], [2.552, 2.418, 9.902], [1.741, 2.097, 11.242], [4.082, 4.797, 10.862], [9.23, 2.511, 14.342], [8.029, 9.513, 7.493], [0.327, 1.947, 15.887], [9.602, 1.476, 24.129], [4.355, 9.309, 23.028], [0.856, 7.87, 24.552], [6.103, 1.474, 24.129], [4.628, 2.25, 18.321], [9.602, 6.725, 24.128], [5.788, 9.608, 18.582], [2.604, 8.193, 22.735], [7.852, 9.312, 23.031], [2.604, 6.722, 24.125], [1.966, 10.105, 18.376], [0.85, 5.43, 24.494], [0.854, 4.059, 23.026], [0.58, 8.211, 19.391], [7.848, 5.432, 24.501], [8.12, 3.396, 18.662], [0.894, 6.668, 20.844], [7.854, 2.624, 24.555], [0.784, 9.807, 20.842], [6.104, 2.945, 22.74], [7.679, 10.132, 17.004], [7.855, 7.874, 24.555], [4.353, 7.871, 24.554], [7.852, 4.062, 23.029], [4.209, 4.424, 20.888], [9.46, 9.117, 16.496], [5.866, 5.244, 20.217], [7.79, 9.124, 20.957], [2.604, 2.942, 22.734], [4.351, 2.621, 24.553], [6.115, 8.573, 20.266], [7.849, 0.183, 24.504], [9.592, 0.223, 22.544], [5.55, 0.997, 17.071], [9.463, 6.868, 19.267], [0.856, 2.621, 24.553], [2.599, 0.218, 22.543], [2.79, 10.223, 20.27], [3.727, 1.39, 19.73], [4.452, 9.488, 20.976], [9.723, 6.033, 17.23], [0.75, 1.452, 19.171], [6.688, 6.949, 19.049], [0.507, 3.606, 20.957], [0.854, 9.309, 23.027], [9.602, 8.197, 22.74], [6.099, 0.222, 22.543], [0.85, 0.18, 24.496], [4.353, 4.06, 23.026], [2.6, 5.468, 22.542], [8.594, 1.96, 19.942], [8.568, 2.701, 16.808], [6.104, 6.722, 24.128], [6.098, 5.471, 22.542], [2.928, 6.251, 20.585], [2.115, 5.266, 18.931], [4.479, 5.618, 18.424], [4.354, 0.18, 24.499], [10.081, 4.473, 15.845], [6.104, 8.195, 22.74], [6.093, 3.403, 18.984], [9.591, 5.472, 22.542], [9.915, 5.332, 20.455], [10.218, 1.636, 20.84], [9.603, 2.946, 22.74], [2.604, 1.473, 24.126], [5.659, 8.265, 14.285], [4.353, 5.429, 24.498], [0.415, 7.615, 17.457], [7.885, 4.605, 20.604], [4.854, 6.934, 20.748], [6.908, 4.587, 13.904], [6.556, 10.009, 13.574], [7.69, 5.329, 17.661], [9.871, 4.422, 18.594], [6.178, 10.066, 17.167], [3.401, 3.299, 14.139], [2.674, 4.456, 14.314], [0.614, 7.969, 14.488], [0.255, 8.481, 13.06], [0.796, 0.281, 18.474], [9.654, 3.022, 15.773], [4.719, 3.293, 14.531], [5.536, 9.136, 16.141], [2.584, 8.088, 19.715], [9.307, 10.393, 14.96], [7.062, 6.967, 13.793], [9.84, 7.357, 15.154], [3.358, 3.557, 17.498], [1.696, 6.857, 14.351], [8.148, 7.494, 17.109], [0.988, 9.127, 15.375], [7.425, 6.652, 17.954], [7.553, 5.739, 13.52], [3.189, 5.054, 17.852]]}, "structure_after_r2SCAN": {"cell_angstrom": [10.5, 10.5, 30.0], "elements": "Si O O O O O O Si O Si O O Si O Si Si O O O O O O O Si O Si Si Si O Si O O Si O Si O O O Si Si O O O O O O Si Si O O O O O O Si Si O O O O O Si Si O O O O Si O Si O Si O Hf Hf O Hf Hf Hf O O Hf Hf O O Hf Hf O Hf O O O O O O O Hf O Hf Hf O O O Hf O O O O O O Hf O O Hf O O O Hf O O O Hf O O O Hf O Hf O O O O O O O Hf Hf O Hf Hf O O O O O O O O P B O P O B P O O O O O O O O O O B B P", "tags": "000101010101000101100110101010011100000101101001111000110010110010111110122221212221221211212122211112212211221111111222222112211121212112212111111111111111111111111111", "positions_angstrom": [[4.192, 7.309, 6.567], [10.113, 2.678, 7.243], [5.676, 0.878, 5.445], [4.919, 4.405, 12.203], [7.445, 2.252, 6.95], [4.272, 8.617, 12.9], [2.158, 2.069, 6.721], [4.221, 9.552, 11.606], [2.629, 6.923, 6.339], [2.134, 1.179, 12.478], [1.363, 6.406, 8.667], [2.643, 5.527, 10.956], [7.486, 5.762, 8.901], [6.693, 7.176, 8.788], [5.198, 10.013, 6.264], [8.714, 0.222, 10.106], [8.448, 8.192, 6.7], [7.856, 5.352, 10.415], [9.13, 7.605, 11.164], [10.499, 6.681, 6.3], [5.989, 3.708, 5.577], [3.898, 3.337, 10.14], [1.23, 7.827, 10.739], [3.377, 1.341, 7.517], [10.169, 9.964, 18.036], [1.363, 6.176, 7.039], [10.216, 1.063, 14.398], [5.959, 2.256, 6.327], [2.769, 10.333, 11.822], [1.162, 3.162, 7.403], [6.44, 9.789, 7.285], [8.776, 5.533, 12.808], [1.357, 6.262, 10.273], [10.102, 10.046, 10.777], [8.837, 1.728, 7.547], [5.156, 6.067, 6.207], [8.263, 9.516, 9.103], [6.666, 4.734, 7.947], [5.213, 7.354, 9.405], [2.993, 5.9, 14.805], [4.788, 8.552, 5.66], [6.436, 2.179, 12.844], [4.991, 5.87, 10.046], [4.737, 2.256, 7.427], [5.213, 0.326, 11.495], [1.644, 3.34, 8.958], [6.424, 5.077, 6.353], [6.536, 0.608, 12.399], [7.818, 0.514, 11.398], [2.981, 2.076, 13.539], [4.388, 6.61, 14.65], [8.926, 6.031, 8.218], [8.643, 1.626, 9.155], [3.774, 10.405, 6.933], [5.81, 3.584, 13.321], [9.088, 5.973, 11.297], [4.245, 7.67, 8.164], [7.83, 5.786, 5.852], [4.748, 8.545, 10.411], [1.404, 4.589, 6.716], [2.691, 5.721, 16.441], [10.43, 8.561, 11.372], [8.938, 6.659, 6.707], [8.978, 0.225, 6.935], [0.749, 0.818, 13.229], [2.813, 1.052, 9.014], [0.046, 5.459, 10.815], [2.574, 2.43, 9.887], [1.781, 2.148, 11.243], [4.103, 4.788, 10.853], [9.248, 2.453, 14.198], [8.029, 9.513, 7.493], [0.335, 1.905, 15.765], [9.718, 1.41, 23.97], [4.47, 9.244, 22.869], [0.971, 7.805, 24.393], [6.218, 1.409, 23.97], [4.701, 2.206, 18.124], [9.718, 6.66, 23.969], [5.864, 9.587, 18.466], [2.72, 8.127, 22.576], [7.967, 9.247, 22.872], [2.719, 6.657, 23.966], [1.971, 9.951, 18.239], [0.965, 5.364, 24.336], [0.969, 3.993, 22.867], [0.692, 8.14, 19.225], [7.964, 5.366, 24.342], [8.194, 3.332, 18.524], [1.007, 6.595, 20.685], [7.97, 2.559, 24.396], [0.891, 9.724, 20.699], [6.219, 2.879, 22.581], [7.692, 10.049, 16.82], [7.97, 7.808, 24.397], [4.468, 7.805, 24.395], [7.967, 3.996, 22.87], [4.316, 4.353, 20.726], [9.482, 9.062, 16.359], [5.964, 5.18, 20.064], [7.903, 9.04, 20.802], [2.719, 2.877, 22.575], [4.466, 2.556, 24.395], [6.209, 8.52, 20.132], [7.964, 0.117, 24.345], [9.707, 0.158, 22.385], [5.581, 0.926, 16.882], [9.554, 6.805, 19.122], [0.971, 2.555, 24.394], [2.714, 0.153, 22.384], [2.888, 10.136, 20.102], [3.799, 1.297, 19.49], [4.554, 9.44, 20.826], [9.8, 5.973, 17.085], [0.82, 1.354, 19.014], [6.769, 6.904, 18.915], [0.613, 3.536, 20.796], [0.969, 9.243, 22.868], [9.717, 8.131, 22.581], [6.214, 0.156, 22.385], [0.965, 0.114, 24.337], [4.468, 3.994, 22.868], [2.715, 5.402, 22.383], [8.693, 1.906, 19.809], [8.576, 2.664, 16.649], [6.219, 6.657, 23.969], [6.213, 5.406, 22.383], [3.033, 6.184, 20.427], [2.177, 5.195, 18.783], [4.53, 5.573, 18.275], [4.469, 0.114, 24.34], [10.097, 4.422, 15.678], [6.22, 8.13, 22.581], [6.167, 3.328, 18.826], [9.706, 5.406, 22.384], [10.021, 5.263, 20.289], [10.317, 1.575, 20.693], [9.718, 2.881, 22.581], [2.719, 1.408, 23.968], [5.658, 8.218, 14.191], [4.468, 5.363, 24.339], [0.506, 7.529, 17.308], [7.989, 4.543, 20.446], [4.953, 6.865, 20.614], [6.942, 4.568, 13.894], [6.565, 9.973, 13.542], [7.764, 5.266, 17.554], [9.954, 4.349, 18.434], [6.196, 9.995, 17.025], [3.429, 3.256, 14.083], [2.681, 4.407, 14.182], [0.666, 7.941, 14.387], [0.293, 8.488, 12.987], [0.831, 0.18, 18.326], [9.666, 2.976, 15.621], [4.736, 3.291, 14.517], [5.52, 9.023, 16.064], [2.702, 8.022, 19.571], [9.332, 10.335, 14.828], [7.076, 6.946, 13.692], [9.891, 7.312, 15.027], [3.418, 3.513, 17.323], [1.741, 6.83, 14.218], [8.218, 7.422, 16.966], [1.042, 9.083, 15.291], [7.505, 6.591, 17.827], [7.578, 5.714, 13.469], [3.246, 5.002, 17.697]]}, "run_times": ["melt and quench of 2 cells with the learned potential PET-MAD, 64 runs (168 atoms): 2,124 to 6,098 s each on 4 vCPUs (AMD EPYC, Intel Xeon).", "r²SCAN relaxation, 128 runs (168 atoms): 118 to 1,279 s each on 16 vCPUs (AMD EPYC, Intel Xeon).", "HSE06 single point, 4 runs (168 atoms): 417 to 1,063 s each on 16 vCPUs (AMD EPYC, Intel Xeon)."]}